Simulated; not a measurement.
{"formula": "Cu2ZnMnS4", "space_group": "I-42m", "property": "magnetic moments under pressure", "method": {"name": "r²SCAN, from cells of slightly less and more volume with the shape and atoms relaxed, at 0 K", "program": "dft", "known_error": "In our tests of r²SCAN on three strongly magnetic metals, the net moment's fall with pressure was within 12% of the measured one in two of them, but three times too small in YFe₂, and in 29 crystals whose d ln m/d ln V was 1 or more, another meta-GGA found no magnetic order in half, and typically differed by a factor of two in the rest."}, "notes": ["The remaining notes are on the crystal's structure and ground state.", "Without a U, r²SCAN can turn an insulating sulfide or selenide with moments into a metal, as r²SCAN did GaV₄S₈ in our tests, though most such metals had no gap in HSE06 either.", "r²SCAN can give a metal moments that are too large, or that the real one lacks, and can choose the wrong order."], "caution": "The crystal's structure or ground state is in some doubt; see the notes after the results.", "structure": {"cell": {"a": 5.303, "c": 10.574}, "sites": [["Cu", "4d", 0, 0.5, 0.25], ["Zn", "2a", 0, 0, 0], ["Mn", "2b", 0, 0, 0.5], ["S", "8i", 0.2482, 0.2482, 0.3712]], "relaxed_in": "r²SCAN", "starting_structure": "a calculated one from the Alexandria database"}, "values": {"log_moment_slope_with_log_volume": 0.98, "hydrostatic_bulk_modulus_GPa": 76.1}, "ground_state": {"method": "r²SCAN", "program": "dft", "energy_above_hull_meV_per_atom": 33, "magnetic_order": "ferrimagnetic"}, "notes_on_the_results": {"notes": ["With 2% less and more volume (steps of 0.02 in ln V), and the shape and atoms relaxed, in the same magnetic order, the pressure changes by +1.59 and −1.46 GPa, which is a bulk modulus of 76.1 GPa. Each 1% of volume changes a by 0.34% and c by 0.33%.", "The integral of the spin density's size, which is 0.67 μB per atom, changes by −2.02% when squeezed and by +1.91% when stretched, so d ln m/d ln V is 0.98. The net moment doesn't change.", "The remaining notes are on the crystal's structure and ground state.", "The Mn ions lie on a symmetry axis and, by a rough count from the net moment, may have their d level partly filled. Uniform strains that split it led to no clearly lower state, but no run started from a Jahn–Teller distortion that alternates from ion to ion. So r²SCAN could have missed a gap that needs such a distortion, or an order of the orbitals or charges."]}, "run_times": {"this_property": ["r²SCAN relaxation in a fixed cell, 5 runs (8 atoms, 600 k-points, spin-polarised): from 16 s (1 step) to 23 s (3 steps) on 16 vCPUs (AMD EPYC), summing to 90 s."]}}